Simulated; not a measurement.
{"formula": "ZnSnSbP", "space_group": "I-42d", "property": "random alloy", "of": {"alloy": "ZnSn(Sb1-xPx)2", "x": 0.5}, "method": {"name": "r²SCAN+rVV10 on a special quasirandom cell of 96 atoms, at 0 K and without the entropy of mixing; the gap is HSE06's without spin–orbit coupling, self-consistent on one k-point, plus what a dense mesh adds in the end members, and with degenerate band edges averaged", "program": "The DFT code, and icet 4.0 for the arrangement", "known_error": "In our tests on 14 alloys of tetrahedral semiconductors, the gap (with spin–orbit coupling, where that was calculated) was on average 0.2 eV narrower than the measured one (mostly at low temperature); and outside the nitrides the bowing was on average 0.1 eV off, and usually too small."}, "notes": ["A point with no name holds a band edge of an end member, and in the alloy may lie on a valley's slope.", "The distances are means over each shared site's 4 nearest atoms.", "Coordinates of k are in the reciprocal axes of the conventional cell."], "caution": "Some of these results are doubtful; see the notes after them.", "structure": {"cell": {"a": 5.951, "c": 11.933}, "sites": [["Zn", "4a", 0, 0, 0], ["Sn", "4b", 0, 0, 0.5], [{"Sb": 0.5, "P": 0.5}, "8d", 0.2249, 0.25, 0.125]], "relaxed_in": "r²SCAN+rVV10", "starting_structure": "one between the relaxed ZnSnSb2 and ZnSnP2, both begun in the structure of ZnSnSb2, which is a calculated one from the Materials Project"}, "values": {"band_gap_eV": 0.71, "band_gap_with_spin_orbit_eV": 0.59, "gap_type": "direct", "valence_top_at": "Γ", "conduction_bottom_at": "Γ", "gaps_to_the_conduction_edge_at_other_points_eV": {"zone-boundary point k = (0.5, 0.5, 0)": 1.11, "zone-boundary point k = (0, 0, 1)": 1.32, "near k = (0, 0, 0.69)": 1.36}, "bowing_at_this_x_eV": 1.78, "end_members_gaps_in_this_structure_eV": {"ZnSnSb2": 0.58, "ZnSnP2": 1.73}, "mixing_energy_meV_per_atom": 40.9, "interaction_parameter_eV_per_shared_site": 0.328, "formation_energy_eV_per_atom": -0.133, "density_g_per_cm3": 5.29, "volume_Å3_per_atom": 26.41, "volume_above_vegards_law_percent": -0.2, "mean_nearest_neighbour_distances_Å": {"Zn–Sb": 2.61, "Zn–P": 2.4, "Sn–Sb": 2.79, "Sn–P": 2.56}}, "ground_state": {"method": "r²SCAN+rVV10", "program": "dft", "energy_above_hull_meV_per_atom": 41}, "notes_on_the_results": {"notes": ["The valence top is the mean of levels that lie up to 0.15 eV apart in this cell.", "The gap with spin–orbit coupling is HSE06's, less the 0.12 eV that the coupling takes from r²SCAN+rVV10's gap in this cell.", "The structure is the supercell's average, in ZnSnSb2's symmetry, and the atoms lie up to 0.39 Å from its sites. A learned potential took the relaxation's first steps, and DFT finished it.", "The formation energy is relative to hcp Zn, grey Sn, rhombohedral Sb and black P (measured enthalpies usually start from red P or else from white P, which lies higher)."]}, "run_times": {"this_property": ["r²SCAN+rVV10 single point, 6 runs (8 atoms): from 6 s (75 k-points, light settings) to 13 s (6×6×6 k-mesh) on 4 vCPUs (AMD EPYC), summing to 54 s.", "r²SCAN+rVV10 relaxation (8 atoms, 75 k-points, 5 steps): 12 s on 4 vCPUs (AMD EPYC).", "r²SCAN+rVV10 single point with band energies, 4 runs (8 atoms, 5×5×5 k-mesh): from 10 s (bands at 10 k-points) to 19 s (bands at 61 k-points) on 4 vCPUs (AMD EPYC), summing to 50 s.", "r²SCAN+rVV10+SOC single point with band energies (8 atoms, 75 k-points, bands at 8 k-points): 11 s on 16 vCPUs (AMD EPYC).", "r²SCAN+rVV10+SOC single point with density of states (8 atoms, 75 k-points, 600-point k-mesh for the density of states): 2.5 min on 4 vCPUs (Intel Xeon 6975P-C).", "The learned potential PET-MAD, first guess at the structure, which DFT may not use (8 atoms): 8 s on 4 vCPUs (AMD EPYC).", "r²SCAN+rVV10 single point, 4 runs (8 atoms): from 10 s (75 k-points, spin-polarised) to 18 s (96 k-points) on 4 vCPUs (AMD EPYC), summing to 51 s.", "r²SCAN+rVV10 relaxation (8 atoms, 75 k-points, 5 steps): 12 s on 4 vCPUs (AMD EPYC).", "r²SCAN+rVV10 relaxation (96 atoms, 2×2×2 k-mesh, 5 steps): 2.0 min on 16 vCPUs (AMD EPYC).", "r²SCAN+rVV10 single point with band energies, 4 runs (8 atoms): from 5 s (75 k-points, bands at 16 k-points) to 11 s (12 k-points, bands at 4 k-points) on 4 vCPUs (AMD EPYC), summing to 36 s.", "r²SCAN+rVV10 single point with band energies (96 atoms, 1 k-point, bands at 5 k-points): 44 s on 16 vCPUs (AMD EPYC).", "The learned potential PET-MAD, relaxations of the shaken end members, with the choice of their supercell (96 atoms): 1.7 min on 4 vCPUs (AMD EPYC).", "HSE06 single point with band energies, 4 runs (8 atoms, bands at 4 k-points): from 14 s to 25 s (both of those: 12 k-points) on 16 vCPUs (AMD EPYC), summing to 80 s.", "icet and the learned potential PET-MAD, search for a special quasirandom structure, and its relaxation to start DFT from (96 atoms): 71 s on 4 vCPUs (AMD EPYC).", "r²SCAN+rVV10+SOC single point with band energies, 2 runs (8 atoms, 12 k-points, bands at 4 k-points): 18 to 32 s each on 4 vCPUs (AMD EPYC).", "r²SCAN+rVV10+SOC single point with band energies (96 atoms, 1 k-point, bands at 1 k-point): 79 s on 16 vCPUs (AMD EPYC).", "HSE06 single point with unfolded bands (96 atoms, 1 k-point, bands at 4 k-points): 35 min on 32 vCPUs (AMD EPYC).", "Together these used 21 vCPU-hours.", "Of these, the runs added for a random alloy's supercell (methods run: r²SCAN+rVV10, a learned potential, HSE06, r²SCAN+rVV10+SOC) used 21 vCPU-hours.", "A calculation may also rest on runs that weren't added for it.", "Its runs, timed or not, include those on its pure end members."]}}